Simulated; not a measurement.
{"formula": "HfAuIn", "space_group": "F-43m", "property": "elastic stiffness", "method": {"name": "r²SCAN, from the stresses under strains of about 1% with the atoms relaxed, at 0 K", "program": "dft", "known_error": "In our tests of r²SCAN on semiconductors and insulators without moments, the bulk modulus was typically 6% from the measured one (167 crystals), and the shear modulus 4%, mostly too high (57)."}, "notes": ["The constants are the independent ones, in Voigt's notation.", "The first three moduli are a polycrystal's, as Hill's means of Reuss's and Voigt's bounds, and they give the sound speeds and the Debye temperature. The hydrostatic bulk modulus is a single crystal's, in the limit of zero pressure. The minimum conductivity is Cahill's estimate of what vibrations alone would carry in the same solid fully disordered, at high temperature, and isn't the crystal's.", "An elastically stable crystal can still have unstable vibrations.", "The values leave out spin–orbit coupling.", "The remaining notes are on the crystal's structure and ground state.", "In an intermetallic compound, boride, carbide or silicide of a transition metal, the gap in r²SCAN can be too wide as well as too narrow."], "values": {"bulk_modulus_GPa": 125, "shear_modulus_GPa": 59.8, "young_modulus_GPa": 155, "poisson_ratio": 0.29, "elastically_stable": true, "elastic_constants_GPa": {"C11": 186, "C12": 94.9, "C44": 71.5}, "density_g_per_cm3": 12.3, "hydrostatic_bulk_modulus_GPa": 125, "bulk_modulus_bounds_GPa": [125, 125], "shear_modulus_bounds_GPa": [58.4, 61.2], "universal_anisotropy_index": 0.24, "bulk_over_shear_modulus": 2.1, "young_moduli_along_x_y_z_GPa": [122, 122, 122], "linear_compressibilities_along_x_y_z_per_TPa": [2.66, 2.66, 2.66], "longitudinal_sound_speed_km_per_s": 4.09, "transverse_sound_speed_km_per_s": 2.21, "mean_sound_speed_km_per_s": 2.47, "debye_temperature_K": 261, "minimum_lattice_thermal_conductivity_W_per_m_K": 0.6}, "structure": {"cell": {"a": 6.43}, "sites": [["Hf", "4a", 0, 0, 0], ["Au", "4c", 0.25, 0.25, 0.25], ["In", "4b", 0.5, 0.5, 0.5]], "relaxed_in": "r²SCAN", "starting_structure": "a calculated one from the Alexandria database"}, "ground_state": {"method": "r²SCAN", "program": "dft", "energy_above_hull_meV_per_atom": 0, "magnetic_order": "none"}, "run_times": {"this_property": ["r²SCAN relaxation in a fixed cell for the elastic constants, 2 runs (3 atoms, 9×9×9 k-mesh): 21 s (3 steps) and 26 s (4 steps) on 4 vCPUs (AMD EPYC)."]}}